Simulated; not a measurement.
{"formula": "Mg2HgTe3", "space_group": "Cc", "property": "point defect", "of": {"defect": "Dy on Hg's site"}, "method": {"name": "HSE06 supercell at one k-point, with the atoms held where r²SCAN+rVV10 left them after a search in PBEsol, and corrected for its size, with the 4f electrons of Dy held in the core, as many as Dy³⁺ has", "program": "VASP 6.6.1, with our DFT code for the band gap and the permittivities, and pydefect 0.10.1 for the correction", "known_error": "This sort of defect wasn't checked systematically, but donors' levels deeper than 0.1 eV were 0.3 eV from measured ones on average, and anion vacancies' 0.5 eV; any level at which the 4f shell of Dy gains or loses an electron is missing, and so is any charge that needs one."}, "notes": ["Charges from +1 to −1 were calculated, in a supercell of 48 atoms whose images lie 12.1 Å apart. There, at one mean-value k-point, away from Γ, VASP relaxed ten defect structures with PBEsol, and then, with r²SCAN+rVV10, the best at each charge that the defect held. A relaxation stops, often at its first step in the second functional, once it is predicted to gain under 4 meV more in the first or 8 meV in the second, and that gain is counted. One that runs out of steps may have up to 50 meV left. The size correction (after Kumagai and Oba) uses a static permittivity of 10.3 to 11.1 by axis.", "The 4f electrons of Dy are held in the core, so any band edge, level or trapping that they would bring is left out.", "This Dy has its usual valence at a charge of +1, so at −1 the last electrons may be trapped on the host's atoms beside it. Only the nearest neighbours are listed, so longer bonds may be left out.", "The remaining notes are on the crystal's structure and ground state.", "The gap in r²SCAN+rVV10 is typically 20 to 30% too narrow, by our tests.", "With spin–orbit coupling a gap in r²SCAN+rVV10 is usually too narrow, so it needn't be nearer the real one than the gap without."], "structure": {"cell": {"a": 7.917, "b": 13.709, "c": 7.936, "beta": 109.59}, "sites": [["Mg", "4a", 0, 0.0827, 0], ["Mg", "4a", 0.0044, 0.2496, 0.5006], ["Hg", "4a", 0.0025, 0.4159, 0.9991], ["Te", "4a", 0.3739, 0.0854, 0.1207], ["Te", "4a", 0.3771, 0.253, 0.6286], ["Te", "4a", 0.3832, 0.4161, 0.128]], "relaxed_in": "r²SCAN+rVV10", "starting_structure": "a calculated one from the Alexandria database"}, "values": {"host_band_gap_eV": 2.08, "stable_charges": [1, -1], "transition_levels": [{"charges": "+1/-1", "above_valence_band_eV": 1.78, "below_conduction_band_eV": 0.29}]}, "ground_state": {"method": "r²SCAN+rVV10", "program": "our DFT code", "energy_above_hull_meV_per_atom": 12, "magnetic_order": "none"}, "notes_on_the_results": {"notes": ["VASP then ran HSE06 on four of the defect's structures and on the perfect cell, with the atoms held. Those are the states that were stable in r²SCAN or might become so, and the hybrid hasn't tested any other charge. The valence-band top is the perfect cell's highest level, moved by r²SCAN's step from its k-point to the true top, and the gap of 2.1 eV is HSE06's by our DFT code. These values leave out spin–orbit coupling, which narrows the ground state's gap by 0.24 eV.", "As the Fermi level rises through the gap, the defect's charge goes from +1 to −1. (+1/−1) lies 1.78 eV above the valence-band top and 0.29 eV below the conduction-band bottom. It takes more than one electron at once (negative U), and there the charge 0 lies 0.27 eV higher by a hydrogen-like estimate.", "Counting from the valence-band top, the study from r²SCAN+rVV10's energies, in the same gap, has (+1/−1) at 1.64 eV.", "At a charge of +1, it has 4 Te at 2.93 Å, where Hg had 4 Te at 2.84 Å. At a charge of −1, it has 4 Te at 2.92 to 3.02 Å and 1 Hg at 2.93 Å, where Hg had 4 Te at 2.84 Å, and one Hg atom has moved 2.1 Å towards the defect's site."]}, "run_times": {"this_property": ["Our DFT code, r²SCAN single point, 2 runs (12 atoms): 13 s (3×3×3 k-mesh) and 30 s (96 k-points) on 4 vCPUs (AMD EPYC).", "Our DFT code, r²SCAN single point with band energies (12 atoms, 3×3×3 k-mesh, bands at 80 k-points): 18 s on 16 vCPUs (AMD EPYC).", "Our DFT code, r²SCAN single point with band energies, 4 runs (12 atoms): from 15 s (3×3×3 k-mesh, bands at 8 k-points) to 34 s (60 k-points, bands at 4 k-points) on 4 vCPUs (AMD EPYC), summing to 85 s.", "Our DFT code, HSE06 single point with band energies (12 atoms, 3×3×3 k-mesh, bands at 3 k-points): 2.5 min on 16 vCPUs (AMD EPYC).", "Our DFT code, r²SCAN DFPT Γ-point phonons, permittivity and Born charges with their ground state (12 atoms, 36 k-points, 6×6×6 k-mesh for the density and further k-points of its own for the field's response): 3.6 min on 16 vCPUs (AMD EPYC).", "pydefect, finite-size charge corrections, 14 runs: 2 to 3 s each on 4 vCPUs, summing to 37 s.", "Its runs, timed or not, include those on the perfect crystal, and the semilocal search for the defect's structures."]}}